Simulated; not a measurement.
{"formula": "Y3Fe5O12", "space_group": "Ia-3d", "property": "the band gap in LAK, TASK, mTASK or HLE17, semilocal stand-ins for a hybrid", "method": {"name": "a meta-GGA made for gaps, starting from the crystal as relaxed in r²SCAN+U (U = 2.5 eV on Fe)", "program": "VASP 6.6.1", "settings": {"functional": "mTASK"}, "run_in": "mTASK", "in_general": "Each meta-GGA is self-consistent on the ground state's structure and magnetic order, without spin–orbit coupling. Against measured gaps, our mean signed errors for s–p semiconductors and for insulators over 4.5 eV were: TASK +0.1 and −0.5 eV, mTASK +0.4 and +0.5, LAK −0.2 and −2.4, HLE17 −0.3 and −1.7, and r²SCAN −0.6 and −2.5. All were low for oxides with empty d shells, and TASK averaged −0.7 in oxides and fluorides. VASP gives the levels, and our own scripts find the band edges. Any check in GPAW calls Libxc through a wrapper of our own for LAK and HLE17, and makes some of its PAW files afresh."}, "values": {"band_gap_in_mTASK_in_eV": 2.97, "excess_of_the_least_direct_gap_over_the_band_gap_in_mTASK_in_eV": 0.08}, "structure": {"cell": {"a": 12.394}, "sites": [["Y", "24c", 0.125, 0, 0.25], ["Fe", "16a", 0, 0, 0], ["Fe", "24d", 0.375, 0, 0.25], ["O", "96h", 0.0268, 0.0568, 0.6507]], "relaxed_in": "r²SCAN+U (U = 2.5 eV on Fe)", "starting_structure": "a measured one from the Crystallography Open Database"}, "notes_on_the_results": {"notes": ["Band gap in mTASK, by VASP, on the structure and in the magnetic order that r²SCAN+U gave: 2.97 eV, from the top of the valence bands at Γ in the majority spin to the bottom of the conduction bands at Γ in the other. The least direct gap within one spin is 3.05 eV, at Γ.", "Band gap in r²SCAN+U itself, by our DFT code in the ground state: 2.24 eV, from the top of the valence bands at Γ in the majority spin to the bottom of the conduction bands at Γ in the other.", "Moments within atomic spheres in mTASK: Fe 3.80 to 4.06 μB (r²SCAN+U has 3.71 to 3.98)."]}, "run_times": {"this_calculation": ["VASP, mTASK ground state and band-edge search, including its r²SCAN start (80 atoms, 3×3×3 k-mesh, spin-polarised): 2.8 h on 60 vCPUs (Intel Xeon)."]}}